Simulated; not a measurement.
{"formula": "Li7Mn5O12", "space_group": "P-1", "property": "effective masses", "method": {"name": "r²SCAN+U without spin–orbit coupling or phonons, as the bare bands' conductivity masses, averaged over each edge's carriers at 300 K", "program": "The DFT code and BoltzTraP2 26.3.1"}, "notes": ["A carrier's mass is the harmonic mean over directions.", "The distance to the next band is the least at one k-point, among the states within 0.1 eV of the edge.", "The moments are held in their order, which a real crystal may have lost at 300 K. Another order, even of nearly the same energy, can halve or double a heavy mass.", "Values are capped at 50 mₑ. A heavier mass is only rough, and the interpolation's noise can make it far too light.", "These masses can depend strongly on the U, and with the same U two codes differed by a quarter in one of our tests. Real carriers in such a crystal may hop as small polarons, which are left out.", "The remaining notes are on the crystal's structure and ground state.", "In our tests on oxides, the gap in r²SCAN with a U missed measured ones by 0.5 eV on average, and was about as often too wide as too narrow.", "r²SCAN+U can choose the wrong magnetic order, or give one to a crystal that really has none."], "caution": "Some of these results are doubtful; see the notes after them.", "values": {"electron_mass_mₑ": 22, "electron_masses_by_direction_mₑ": {"at 23° from a": 13, "at 20° from [1−11]": 25, "at 23° from [1−1−1]": "over 50"}, "electron_density_of_states_mass_mₑ": 14, "effective_density_of_conduction_states_at_300_K_per_cm3": 1.3e+21, "distance_to_the_next_conduction_band_of_its_spin_eV": 0.12, "hole_mass_mₑ": 5.2, "hole_masses_by_direction_mₑ": {"at 4° from b": 2.1, "at 13° from the normal to the bc plane": 9.6, "normal to the ab plane": "over 50"}, "hole_density_of_states_mass_mₑ": 10, "effective_density_of_valence_states_at_300_K_per_cm3": 8.1e+20, "distance_to_the_next_valence_band_of_its_spin_eV": 0.0}, "structure": {"cell": {"a": 4.954, "b": 4.97, "c": 9.758, "alpha": 86.93, "beta": 78.64, "gamma": 62.46}, "sites": [["Li", "1a", 0, 0, 0], ["Li", "2i", 0.0862, 0.3229, 0.7533], ["Li", "2i", 0.2409, 0.0029, 0.2468], ["Li", "2i", 0.4182, 0.6639, 0.7575], ["Mn", "1f", 0.5, 0, 0.5], ["Mn", "2i", 0.1669, 0.6661, 0.501], ["Mn", "2i", 0.3319, 0.3322, 0.0001], ["O", "2i", 0.0519, 0.628, 0.8908], ["O", "2i", 0.1555, 0.9712, 0.6212], ["O", "2i", 0.177, 0.3622, 0.3816], ["O", "2i", 0.3166, 0.6452, 0.1115], ["O", "2i", 0.4076, 0.9859, 0.8914], ["O", "2i", 0.4904, 0.3034, 0.618]], "relaxed_in": "r²SCAN+U (U = 1.7 eV on Mn)", "starting_structure": "a calculated one from the Materials Project"}, "ground_state": {"method": "r²SCAN+U", "program": "dft", "energy_above_hull_meV_per_atom": 23, "magnetic_order": "antiferromagnetic"}, "notes_on_the_results": {"notes": ["Electrons: 12.8 mₑ at 23° from a, 24.6 at 20° from [1−11] and 55 at 23° from [1−1−1], with a harmonic mean of 21.9. Their density-of-states mass, with all bands and valleys, is 13.8 mₑ. At the edge's own wavevector, the next band of its spin lies 0.17 eV higher. Among the states within 0.1 eV of the edge, that vertical distance falls to about 0.12 eV.", "Holes: 2.13 mₑ at 4° from b, 9.64 at 13° from the normal to the bc plane and 230 normal to the ab plane, with a harmonic mean of 5.20. Their density-of-states mass, with all bands and valleys, is 10.2 mₑ. At the edge's own wavevector, the next band of its spin lies 0.15 eV lower. Among the states within 0.1 eV of the edge, that vertical distance falls to zero.", "The gap of these bands, 1.59 eV, is well under HSE06's, 2.85, but HSE06 can overstate the gaps of such compounds, so either may be the nearer.", "The magnetic cell is twice as large as the crystal's primitive cell. That folds the bands, so the next band can be the same one, brought from another wavevector."], "on_the_method": {"known_error": "We have no test on magnets or on bands as narrow as its electrons' and holes', whose masses depend strongly on the functional and the U, and whose real carriers often hop as small polarons."}}, "run_times": {"this_property": ["r²SCAN+U single point with band energies, 6 runs (48 atoms, 96 k-points, spin-polarised): from 86 s (bands at 2 k-points) to 6.3 min (bands at 320 k-points) on 16 vCPUs, summing to 20 min.", "BoltzTraP2, band interpolation and Boltzmann transport (48 atoms, 16 bands, 609 irreducible k-points): 12 s on 4 vCPUs (AMD EPYC).", "Together these used 5.3 vCPU-hours."]}}